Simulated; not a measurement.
{"series": "Core levels of the products of the adsorption of compounds of Hf on bare RuAl(110)", "what_changes": "the ligands", "about": "These values are gathered from the members' own records, and the series may have further members that aren't given here. A pair of members is compared in the methods that have both. The methods disagree on it if two put it in opposite orders, each by more than any stated margin, and it's otherwise too close to tell if one is within that margin. Signs are counted likewise. A percentage is null where the mean size is within the margin. Agreement between methods doesn't show that they're right.", "quantities": [{"quantity": "Hf 4f7/2 binding energy from the Fermi level, in eV", "methods_and_checks": ["Plane-wave PAW DFT in VASP 6.6.1, as the difference of total energies with and without a core hole, corrected on a surface for the hole's periodic images. Each functional takes the same structure, which r²SCAN+rVV10 in our DFT code relaxed, mostly from a learned potential's proposal. Each element's binding energies are tied to one measured line, so the functionals' agreement on their size shows little, and it's their changes between members that test them. The runs have a frozen core, and on our test molecules r²SCAN's 2p shifts of Al, Si, P and S were on average 6 to 7% larger than all-electron PySCF's, by up to 0.6 eV, and some metals' were off by as large a share or more. A small shift whose initial- and final-state parts nearly cancel can be off by a larger one. A member with unlike atoms of an element gives the sort that its note names. Unless the quantity names an element, that atom can be of another element from one member to the next, as the one that binds comes first. Outside metals each face has its own zero, its vacuum level, so a change of binding energy between faces includes that of their potentials, and spectra wouldn't show it as it stands. Members can differ in their site and coverage, and their own records have the known errors."], "members": [{"member": "HfCl4", "note": "4f7/2 of Hf in Cl3Hf, bonded to 3 Cl, and to 2 Ru and Al of the surface; its sort is unchecked against measurements", "r²SCAN": 15.55, "RPBE": 15.45, "PBEsol": 15.37}, {"member": "HfCp(NMe2)3", "note": "4f7/2 of Hf in C11H22HfN3, bonded to 3 N and C, and to Ru and Al of the surface; its sort is unchecked against measurements", "r²SCAN": 15.22, "RPBE": 15.11, "PBEsol": 14.98}], "agreement": {"margin": 0.1, "all methods": {"on_each_member's_sign": {"agree": 2, "disagree": 0}, "on_each_pair's_order": {"agree": 1, "disagree": 0}}, "RPBE against r²SCAN": {"on_each_member's_sign": {"agree": 2, "disagree": 0}, "on_each_pair's_order": {"agree": 1, "disagree": 0}, "mean_difference": -0.105, "mean_absolute_difference_as_percent_of_the_mean_size": 0.7, "mean_absolute_difference_in_changes_between_members_as_percent_of_their_mean_size": 3.0}, "PBEsol against r²SCAN": {"on_each_member's_sign": {"agree": 2, "disagree": 0}, "on_each_pair's_order": {"agree": 1, "disagree": 0}, "mean_difference": -0.21, "mean_absolute_difference_as_percent_of_the_mean_size": 1.4, "mean_absolute_difference_in_changes_between_members_as_percent_of_their_mean_size": 18.2}}}, {"quantity": "shift of the named atom's line from the free molecule's, in eV", "methods_and_checks": ["Plane-wave PAW DFT in VASP 6.6.1, as the difference of total energies with and without a core hole, corrected on a surface for the hole's periodic images. Each functional takes the same structure, which r²SCAN+rVV10 in our DFT code relaxed, mostly from a learned potential's proposal. Each element's binding energies are tied to one measured line, so the functionals' agreement on their size shows little, and it's their changes between members that test them. The runs have a frozen core, and on our test molecules r²SCAN's 2p shifts of Al, Si, P and S were on average 6 to 7% larger than all-electron PySCF's, by up to 0.6 eV, and some metals' were off by as large a share or more. A small shift whose initial- and final-state parts nearly cancel can be off by a larger one. A member with unlike atoms of an element gives the sort that its note names. Unless the quantity names an element, that atom can be of another element from one member to the next, as the one that binds comes first. Outside metals each face has its own zero, its vacuum level, so a change of binding energy between faces includes that of their potentials, and spectra wouldn't show it as it stands. Members can differ in their site and coverage, and their own records have the known errors."], "members": [{"member": "HfCl4", "note": "4f7/2 of Hf in Cl3Hf, bonded to 3 Cl, and to 2 Ru and Al of the surface; counted from free HfCl4's Hf bonded to 4 Cl; its sort is unchecked against measurements", "r²SCAN": -3.97, "RPBE": -3.88, "PBEsol": -3.72}, {"member": "HfCp(NMe2)3", "note": "4f7/2 of Hf in C11H22HfN3, bonded to 3 N and C, and to Ru and Al of the surface; counted from free HfCp(NMe2)3's Hf bonded to 3 N and 5 C; its sort is unchecked against measurements", "r²SCAN": -0.48, "RPBE": -0.54, "PBEsol": -0.39}], "agreement": {"margin": 0.1, "all methods": {"on_each_member's_sign": {"agree": 2, "disagree": 0}, "on_each_pair's_order": {"agree": 1, "disagree": 0}}, "RPBE against r²SCAN": {"on_each_member's_sign": {"agree": 2, "disagree": 0}, "on_each_pair's_order": {"agree": 1, "disagree": 0}, "mean_difference": 0.015, "mean_absolute_difference_as_percent_of_the_mean_size": 3.4, "mean_absolute_difference_in_changes_between_members_as_percent_of_their_mean_size": 4.3}, "PBEsol against r²SCAN": {"on_each_member's_sign": {"agree": 2, "disagree": 0}, "on_each_pair's_order": {"agree": 1, "disagree": 0}, "mean_difference": 0.17, "mean_absolute_difference_as_percent_of_the_mean_size": 7.6, "mean_absolute_difference_in_changes_between_members_as_percent_of_their_mean_size": 4.6}}}, {"quantity": "shift from the substrate's own line, of a surface atom that the species has changed, in eV", "methods_and_checks": ["Plane-wave PAW DFT in VASP 6.6.1, as the difference of total energies with and without a core hole, corrected on a surface for the hole's periodic images. Each functional takes the same structure, which r²SCAN+rVV10 in our DFT code relaxed, mostly from a learned potential's proposal. Each element's binding energies are tied to one measured line, so the functionals' agreement on their size shows little, and it's their changes between members that test them. The runs have a frozen core, and on our test molecules r²SCAN's 2p shifts of Al, Si, P and S were on average 6 to 7% larger than all-electron PySCF's, by up to 0.6 eV, and some metals' were off by as large a share or more. A small shift whose initial- and final-state parts nearly cancel can be off by a larger one. A member with unlike atoms of an element gives the sort that its note names. Unless the quantity names an element, that atom can be of another element from one member to the next, as the one that binds comes first. Outside metals each face has its own zero, its vacuum level, so a change of binding energy between faces includes that of their potentials, and spectra wouldn't show it as it stands. Members can differ in their site and coverage, and their own records have the known errors."], "members": [{"member": "HfCl4", "note": "3d5/2 of surface Ru bonded to 6 Al and 4 Ru, and to Cl of the species; its sort is unchecked against measurements", "r²SCAN": -0.03, "RPBE": -0.04, "PBEsol": -0.02}, {"member": "HfCp(NMe2)3", "note": "3d5/2 of surface Ru bonded to H, 6 Al and 4 Ru, and to C and Hf of the species; its sort is unchecked against measurements", "r²SCAN": 0.73, "RPBE": 0.69, "PBEsol": 0.65}], "agreement": {"margin": 0.1, "all methods": {"on_each_member's_sign": {"agree": 1, "disagree": 0, "too_close_to_tell": 1}, "on_each_pair's_order": {"agree": 1, "disagree": 0}}, "RPBE against r²SCAN": {"on_each_member's_sign": {"agree": 1, "disagree": 0, "too_close_to_tell": 1}, "on_each_pair's_order": {"agree": 1, "disagree": 0}, "mean_difference": -0.025, "mean_absolute_difference_as_percent_of_the_mean_size": 6.6, "mean_absolute_difference_in_changes_between_members_as_percent_of_their_mean_size": 3.9}, "PBEsol against r²SCAN": {"on_each_member's_sign": {"agree": 1, "disagree": 0, "too_close_to_tell": 1}, "on_each_pair's_order": {"agree": 1, "disagree": 0}, "mean_difference": -0.035, "mean_absolute_difference_as_percent_of_the_mean_size": 11.8, "mean_absolute_difference_in_changes_between_members_as_percent_of_their_mean_size": 11.8}}}]}